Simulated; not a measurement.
{"material": "amorphous SiO₂/largely crystalline HfO₂ with an oxide layer of 75% Sn and 25% Ti", "family": "dipole layers between amorphous silica and largely crystalline hafnia", "design": {"dopant": "Ti", "codopant": "Sn", "share": 75}, "added_cations_1e14_per_cm2": {"Sn": 5.44, "Ti": 1.81}, "method": "Learned potentials made this structure. NEP89 quenched the two films, and PET-MAD relaxed them, and then, with every mass set to 25 u, melted the middle of the stack at 5000 K, held it at 3200 K for 4.5 ps, cooled it to 1400 K in 9 ps and then to 100 K, and relaxed it. r²SCAN at 500 eV (PAW, Γ point, dipole correction) then relaxed it for up to 12 steps, towards 0.12 eV/Å. Atoms tagged 0 stayed where the potentials put them, and those tagged 2 moved as one body. The undoped stacks' and crystalline oxides' values were calculated beforehand in the DFT code, with the same PAW files. A threshold shift is the vacuum step of a blank, which is the same stack with a layer of HfO₂, less this stack's.", "check_against_measurements": "This method missed its check: for six elements, differences between mean shifts were 0.32 V off, where 0.25 was allowed and predicting no change gives 0.44. That supports a large change's direction, and not its size. The other quantities are unchecked. No measured shift was compared for Sn. Measured with Ti alone, in other stacks: about +0.25 V for 1 nm of its oxide (Maeng et al., Applied Physics Letters 96, 082905, 2010).", "limits": "There is no silicon channel, gate metal or fixed charge, and the layer was put at the interface by hand. The potentials have no explicit long-range electrostatics. PET-MAD's energies favour large dipoles more than r²SCAN's do, so it probably exaggerates differences between layers. The slab's free faces can set its gap. The melt's height is fixed by an assumed volume for each oxide, which the added thickness mostly repeats.", "note": "This is one small glass. Its step scatters from glass to glass by 0.6 to 1.2 V, depending on the layer, so only the mean of many is a prediction. A state's shares are as the DFT code divides it among the atoms, and another division would give other shares.", "zero_of_the_shifts": "The blank only adds HfO₂ to HfO₂, which should shift nothing, yet its vacuum step lies 0.26 ± 0.05 V from that of the stack with no layer, for an unknown cause. So the zero of these shifts is unsure by about that much, and those from the blank were mostly more negative than the measured ones. This layer's mean shift is negative from the blank and positive from the stack with no layer, so the calculation doesn't show which way it moves a threshold.", "threshold_shift_of_all_cells_V": {"mean": -0.177, "standard_error": 0.064, "cells": 120, "mean_from_the_stack_with_no_layer": 0.059}, "r2SCAN": {"vacuum_step_hafnia_less_silica_eV": -1.756, "slab_gap_eV": 3.116, "highest_filled_state_shares": {"O": 0.95, "Si": 0.0, "Hf": 0.05, "Sn": 0.0, "Ti": 0.0}, "lowest_empty_state_shares": {"O": 0.57, "Si": 0.01, "Hf": 0.06, "Sn": 0.33, "Ti": 0.04}, "threshold_shift_V": 0.171, "largest_force_left_eV_per_angstrom": 0.097, "dopants": {"Sn": {"effective_coordination_number": 5.04, "oxygen_bond_angstrom": 2.018, "share_of_its_oxygens_on_Si": 0.18, "share_of_its_oxygens_on_Hf": 0.64}, "Ti": {"effective_coordination_number": 4.48, "oxygen_bond_angstrom": 1.867, "share_of_its_oxygens_on_Si": 0.5, "share_of_its_oxygens_on_Hf": 0.4}}, "Si_O_Si_bridges": 43, "oxygens_on_one_Si": 10, "O_O_bonds": 0}, "structure_from_the_learned_potentials": {"cell_angstrom": [10.5, 10.5, 29.0], "elements": "O O Si O O O O Si O O O Si O O O Si O Si Si O O O O O O O Si O Si Si O O O Si O O Si O Si O Si O O O O Si O O Si O Si O O O O Si O O Si O O Si Si O O Si Si O Si Si O O O Hf O Hf O Hf Hf Hf Hf Hf O O O O O Hf O O O O O O O Hf O Hf O Hf O Hf O O Hf O Hf O Hf O O O Hf O O O O Hf O O O O O Hf O Hf Hf O O O Hf O Hf O O O O Hf O Hf O O O O O Sn O O O Ti Sn Sn O Ti Sn O O O O O Sn O O Sn O O O O", "tags": "011101100111100111110100110110010101000001100110000011000111101100001101111222121222221211121211222122211122121111222122121211211211111122222121111111111111111111111111", "positions_angstrom": [[8.967, 6.445, 8.162], [7.886, 0.409, 12.954], [1.537, 1.8, 10.874], [5.141, 6.466, 9.865], [9.405, 0.626, 8.048], [10.053, 4.565, 12.582], [9.217, 4.731, 10.207], [9.169, 3.607, 6.293], [5.308, 5.463, 5.334], [5.112, 10.439, 17.435], [6.823, 1.552, 15.626], [7.342, 6.922, 11.834], [3.245, 7.453, 11.275], [7.286, 8.563, 7.926], [1.901, 3.538, 7.575], [1.346, 9.343, 13.608], [8.419, 0.46, 10.429], [1.991, 4.29, 8.985], [9.684, 0.024, 9.508], [2.682, 9.436, 9.564], [4.008, 9.13, 7.415], [3.556, 4.728, 9.134], [6.119, 5.39, 7.767], [0.86, 5.498, 8.836], [4.488, 9.841, 11.294], [6.03, 1.413, 11.186], [3.455, 10.267, 8.41], [7.533, 5.311, 11.998], [3.08, 9.032, 11.076], [6.698, 5.622, 6.215], [3.082, 10.198, 5.253], [0.55, 0.722, 10.101], [2.336, 0.606, 7.587], [7.627, 1.264, 11.583], [7.866, 4.524, 5.868], [1.018, 1.829, 12.419], [9.377, 0.523, 6.421], [7.292, 7.122, 5.86], [1.704, 3.716, 5.972], [3.676, 7.601, 5.119], [1.979, 0.696, 5.992], [8.443, 9.336, 15.147], [5.768, 7.207, 12.147], [3.804, 6.419, 7.299], [4.608, 0.813, 8.933], [3.508, 4.517, 13.58], [4.021, 5.213, 12.196], [8.884, 2.026, 5.969], [8.414, 7.812, 8.836], [9.402, 3.874, 7.878], [4.685, 5.792, 8.49], [0.396, 0.261, 5.844], [3.15, 1.471, 10.912], [1.487, 3.263, 10.142], [2.661, 4.949, 5.41], [9.754, 5.168, 8.783], [0.123, 4.007, 5.611], [8.22, 2.765, 11.748], [9.006, 10.432, 14.032], [7.692, 3.576, 17.61], [7.828, 7.436, 10.36], [7.172, 8.71, 6.292], [8.745, 4.292, 11.67], [3.182, 1.958, 15.841], [8.358, 9.813, 5.923], [4.127, 9.036, 5.798], [3.829, 6.07, 5.716], [2.122, 2.226, 5.416], [4.53, 6.512, 11.385], [4.628, 0.828, 10.61], [5.762, 9.239, 5.626], [9.608, 8.895, 9.23], [9.007, 0.362, 17.58], [5.406, 6.503, 19.867], [1.049, 2.916, 15.184], [3.85, 9.484, 22.346], [0.348, 5.603, 23.826], [2.097, 1.648, 23.449], [1.847, 6.871, 16.134], [7.346, 4.24, 22.356], [5.412, 10.328, 19.574], [2.098, 6.9, 23.454], [9.088, 5.65, 21.874], [7.35, 8.048, 23.881], [9.086, 0.399, 21.863], [0.348, 8.046, 23.876], [4.713, 4.351, 14.629], [0.348, 4.237, 22.351], [7.241, 9.864, 20.283], [1.998, 5.07, 17.521], [2.822, 8.533, 17.304], [5.601, 8.37, 22.065], [0.795, 6.939, 19.8], [2.097, 5.649, 21.87], [10.21, 2.928, 17.551], [9.152, 6.829, 19.981], [7.345, 2.795, 23.878], [7.347, 9.486, 22.346], [9.094, 3.124, 22.062], [9.186, 3.431, 19.356], [9.097, 8.37, 22.062], [0.347, 9.485, 22.347], [7.342, 0.353, 23.82], [0.286, 4.406, 20.285], [5.969, 3.384, 19.158], [0.61, 9.797, 20.14], [9.094, 1.649, 23.448], [5.596, 3.123, 22.064], [9.417, 8.934, 17.045], [5.599, 5.652, 21.872], [3.539, 9.737, 20.134], [5.796, 8.505, 15.247], [1.765, 1.227, 19.908], [7.79, 1.867, 19.459], [3.849, 0.35, 23.819], [2.099, 3.12, 22.059], [0.348, 2.793, 23.871], [8.989, 0.219, 19.67], [5.595, 0.4, 21.86], [3.848, 8.044, 23.876], [4.954, 1.723, 19.425], [2.098, 8.37, 22.062], [7.421, 4.261, 20.277], [5.599, 6.899, 23.459], [0.608, 8.013, 17.347], [1.743, 2.75, 17.229], [5.596, 1.646, 23.449], [4.974, 3.348, 17.298], [4.212, 4.538, 20.138], [0.34, 0.352, 23.819], [1.962, 8.434, 19.181], [2.244, 3.068, 19.18], [2.135, 5.18, 19.575], [7.26, 7.033, 20.325], [9.076, 8.639, 18.982], [10.372, 1.782, 19.99], [7.345, 5.603, 23.836], [9.097, 6.9, 23.458], [3.845, 2.792, 23.878], [3.848, 4.236, 22.353], [2.095, 0.397, 21.866], [5.874, 5.479, 18.235], [3.848, 5.602, 23.828], [8.922, 3.86, 15.266], [2.146, 0.059, 14.328], [8.626, 2.1, 16.378], [8.232, 7.4, 16.634], [10.428, 5.958, 15.732], [10.267, 9.661, 13.377], [2.008, 1.841, 13.996], [0.19, 4.519, 14.388], [8.57, 5.331, 16.633], [1.89, 9.36, 12.086], [7.348, 7.715, 14.908], [5.03, 1.599, 16.325], [9.587, 1.13, 14.931], [1.589, 8.039, 14.535], [8.004, 7.562, 13.189], [3.339, 6.948, 19.606], [1.751, 0.869, 18.003], [4.738, 8.472, 16.925], [3.183, 2.971, 13.226], [6.908, 5.819, 15.461], [5.235, 5.11, 16.33], [2.18, 5.262, 14.283], [5.512, 8.291, 18.736], [9.176, 5.491, 18.522], [3.992, 6.644, 16.237]]}, "structure_after_r2SCAN": {"cell_angstrom": [10.5, 10.5, 29.0], "elements": "O O Si O O O O Si O O O Si O O O Si O Si Si O O O O O O O Si O Si Si O O O Si O O Si O Si O Si O O O O Si O O Si O Si O O O O Si O O Si O O Si Si O O Si Si O Si Si O O O Hf O Hf O Hf Hf Hf Hf Hf O O O O O Hf O O O O O O O Hf O Hf O Hf O Hf O O Hf O Hf O Hf O O O Hf O O O O Hf O O O O O Hf O Hf Hf O O O Hf O Hf O O O O Hf O Hf O O O O O Sn O O O Ti Sn Sn O Ti Sn O O O O O Sn O O Sn O O O O", "tags": "011101100111100111110100110110010101000001100110000011000111101100001101111222121222221211121211222122211122121111222122121211211211111122222121111111111111111111111111", "positions_angstrom": [[8.967, 6.445, 8.162], [7.79, 0.636, 12.887], [1.511, 1.86, 10.845], [5.042, 6.621, 9.813], [9.405, 0.626, 8.048], [10.16, 4.691, 12.488], [9.147, 4.816, 10.19], [9.169, 3.607, 6.293], [5.308, 5.463, 5.334], [5.107, 11.004, 17.252], [6.814, 2.128, 15.483], [7.371, 7.068, 11.851], [3.259, 7.634, 11.443], [7.286, 8.563, 7.926], [1.901, 3.538, 7.575], [1.309, 9.699, 13.559], [8.396, 0.603, 10.398], [2.001, 4.308, 8.97], [9.658, 0.066, 9.52], [2.717, 9.458, 9.592], [4.008, 9.13, 7.415], [3.577, 4.715, 9.13], [6.119, 5.39, 7.767], [0.86, 5.498, 8.836], [4.52, 9.994, 11.333], [6.002, 1.62, 11.098], [3.455, 10.267, 8.41], [7.639, 5.49, 12.132], [3.108, 9.192, 11.132], [6.698, 5.622, 6.215], [3.082, 10.198, 5.253], [0.531, 0.756, 10.107], [2.336, 0.606, 7.587], [7.588, 1.459, 11.501], [7.866, 4.524, 5.868], [0.991, 1.975, 12.382], [9.377, 0.523, 6.421], [7.292, 7.122, 5.86], [1.704, 3.716, 5.972], [3.676, 7.601, 5.119], [1.979, 0.696, 5.992], [8.391, 9.806, 15.076], [5.791, 7.309, 12.13], [3.804, 6.419, 7.299], [4.608, 0.813, 8.933], [3.493, 4.753, 13.497], [4.048, 5.322, 12.084], [8.884, 2.026, 5.969], [8.414, 7.812, 8.836], [9.402, 3.874, 7.878], [4.685, 5.792, 8.49], [0.396, 0.261, 5.844], [3.133, 1.571, 10.875], [1.446, 3.312, 10.117], [2.661, 4.949, 5.41], [9.754, 5.168, 8.783], [0.123, 4.007, 5.611], [8.206, 2.934, 11.737], [8.98, 10.836, 13.935], [7.681, 4.135, 17.463], [7.796, 7.464, 10.337], [7.172, 8.71, 6.292], [8.779, 4.438, 11.689], [3.142, 2.41, 15.772], [8.358, 9.813, 5.923], [4.127, 9.036, 5.798], [3.829, 6.07, 5.716], [2.122, 2.226, 5.416], [4.532, 6.67, 11.359], [4.618, 0.95, 10.584], [5.762, 9.239, 5.626], [9.573, 8.93, 9.282], [8.984, 0.924, 17.436], [5.393, 7.087, 19.698], [0.986, 3.328, 15.102], [3.828, 10.131, 22.206], [0.326, 6.25, 23.686], [2.075, 2.295, 23.309], [1.821, 7.38, 16.092], [7.323, 4.887, 22.216], [5.387, 10.892, 19.397], [2.076, 7.547, 23.314], [9.066, 6.298, 21.734], [7.328, 8.695, 23.74], [9.064, 1.047, 21.722], [0.326, 8.693, 23.736], [4.69, 4.664, 14.578], [0.325, 4.884, 22.211], [7.217, 10.496, 20.133], [1.997, 5.644, 17.403], [2.791, 9.08, 17.164], [5.579, 9.017, 21.925], [0.77, 7.551, 19.648], [2.075, 6.296, 21.73], [10.194, 3.486, 17.418], [9.117, 7.393, 19.838], [7.323, 3.442, 23.738], [7.325, 10.133, 22.206], [9.072, 3.771, 21.922], [9.192, 4.02, 19.211], [9.075, 9.017, 21.922], [0.324, 10.132, 22.207], [7.32, 1.0, 23.68], [0.263, 5.036, 20.147], [5.998, 3.949, 19.006], [0.582, 10.408, 20.02], [9.071, 2.296, 23.308], [5.574, 3.77, 21.924], [9.362, 9.459, 16.943], [5.577, 6.299, 21.732], [3.506, 10.362, 19.991], [5.753, 9.006, 15.078], [1.754, 1.838, 19.791], [7.791, 2.483, 19.32], [3.827, 0.997, 23.679], [2.077, 3.768, 21.919], [0.326, 3.44, 23.731], [8.977, 0.817, 19.531], [5.573, 1.048, 21.72], [3.826, 8.692, 23.736], [4.97, 2.287, 19.229], [2.076, 9.018, 21.922], [7.404, 4.887, 20.131], [5.577, 7.546, 23.318], [0.567, 8.577, 17.211], [1.742, 3.28, 17.107], [5.574, 2.293, 23.309], [4.936, 3.901, 17.18], [4.184, 5.146, 20.008], [0.318, 1.0, 23.678], [1.94, 9.041, 19.061], [2.222, 3.657, 19.056], [2.124, 5.777, 19.45], [7.232, 7.658, 20.166], [9.058, 9.223, 18.871], [10.36, 2.389, 19.865], [7.322, 6.25, 23.696], [9.074, 7.548, 23.318], [3.822, 3.44, 23.738], [3.826, 4.884, 22.213], [2.073, 1.045, 21.726], [5.854, 6.035, 18.084], [3.826, 6.25, 23.688], [8.904, 4.376, 15.115], [2.063, 0.381, 14.383], [8.629, 2.632, 16.216], [8.216, 7.885, 16.508], [10.433, 6.42, 15.616], [10.234, 10.023, 13.32], [1.906, 2.154, 13.968], [0.22, 4.97, 14.292], [8.555, 5.845, 16.483], [1.92, 9.681, 12.072], [7.309, 8.194, 14.785], [5.022, 2.187, 16.154], [9.535, 1.6, 14.752], [1.552, 8.353, 14.398], [8.022, 7.885, 13.113], [3.318, 7.557, 19.469], [1.714, 1.425, 17.899], [4.7, 9.045, 16.746], [3.145, 3.204, 13.185], [6.874, 6.32, 15.324], [5.192, 5.649, 16.182], [2.198, 5.578, 14.134], [5.48, 8.869, 18.561], [9.164, 6.061, 18.371], [3.969, 7.187, 16.085]]}, "run_times": ["melt and quench of 2 cells with the learned potential PET-MAD, 64 runs (168 atoms): 2,033 to 5,583 s each on 4 vCPUs (AMD EPYC, Intel Xeon).", "r²SCAN relaxation, 127 runs (168 atoms): 109 to 1,089 s each on 16 vCPUs (AMD EPYC, Intel Xeon).", "HSE06 single point, 3 runs (168 atoms): 490 to 1,494 s each on 16 vCPUs (AMD EPYC, Intel Xeon)."]}